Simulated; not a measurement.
{"formula": "Hf3Pt4Zn2", "space_group": "C2/m", "property": "plasma frequency and Fermi velocity", "method": {"name": "r²SCAN", "program": "The DFT code and BoltzTraP2 26.3.1", "known_error": "In our tests on 28 metals, its plasma frequencies missed the measured ones by 13% in the median and were mostly too high, most of all in the magnets Fe and FeSn, at 1.7 and 2.6 times the measured."}, "notes": ["BoltzTraP2 interpolated the bands from 2647 irreducible k-points. The sums over the Fermi surface are at 300 K, without spin–orbit coupling. The plasma frequency is Drude's, unscreened. All electrons are taken to have one mean free path λ, which isn't calculated. Correlations that make electrons heavier are left out."], "structure": {"cell": {"a": 8.109, "b": 4.664, "c": 8.42, "beta": 102.08}, "sites": [["Hf", "2a", 0, 0, 0], ["Hf", "4i", 0.3692, 0, 0.2551], ["Pt", "4i", 0.0452, 0, 0.3303], ["Pt", "4i", 0.3124, 0, 0.9241], ["Zn", "4i", 0.2707, 0, 0.5945]], "relaxed_in": "r²SCAN", "starting_structure": "a calculated one from the Alexandria database"}, "values": {"plasma_frequency_eV": 3.27, "rms_fermi_velocity_1e5_m_per_s": 3.78, "resistivity_times_mean_free_path_1e-16_ohm_m2": 18.2, "lowest_plasma_frequency_eV": 2.78, "highest_plasma_frequency_eV": 3.78, "resistivity_times_mean_free_path_along_best_axis_1e-16_ohm_m2": 13.4, "resistivity_times_mean_free_path_along_worst_axis_1e-16_ohm_m2": 23.3}, "ground_state": {"method": "r²SCAN", "program": "dft", "energy_above_hull_meV_per_atom": 87, "magnetic_order": "none"}, "notes_on_the_results": {"notes": ["The plasma frequency is 3.78 eV at 3° from the normal to the bc plane, 3.16 along b and 2.78 at 3° from c, with a root mean square of 3.27. On their own k-mesh, these sums have 0.49 states per eV and atom at the Fermi level.", "The resistivity times λ is 13.4 × 10⁻¹⁶ Ω m² at 3° from the normal to the bc plane, 21.1 along b and 23.3 at 3° from c, with a harmonic mean of 18.2."]}, "run_times": {"this_property": ["r²SCAN single point with band energies, 8 runs (9 atoms, 300 k-points): from 7 s (bands at 141 k-points) to 51 s (bands at 951 k-points) on 16 vCPUs, summing to 4.2 min.", "BoltzTraP2, band interpolation and Boltzmann transport, 4 runs (9 atoms, 4 bands): from 3 s (141 irreducible k-points) to 34 s (2,647 irreducible k-points) on 4 vCPUs (AMD EPYC), summing to 46 s.", "Together these used 71 vCPU-minutes."]}}